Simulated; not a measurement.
{"formula": "LaRu4B4", "space_group": "P4_2/n", "property": "Bader charges", "method": {"name": "r²SCAN, with Bader's analysis of the density", "program": "our DFT code", "known_error": "In our tests on over 100 crystals, our DFT code's and VASP's mean charges of an element differed by 0.01 e in the median, and by about 0.3 e at most, in perchlorates, where our DFT code's match a calculation with all the electrons."}, "notes": ["A Bader charge is not an oxidation state: in a salt it's usually smaller, and in an alloy it also counts how the atoms share the space.", "Our own script averages the atoms' charges, and gives any maximum of the density on a bond between two like atoms of a non-metal or metalloid to those atoms.", "Electrons between the atoms, as in an electride, count as an atom's unless the density has a maximum there."], "caution": "The crystal's structure or ground state is in some doubt; see the notes after the results.", "structure": {"origin_choice": 2, "cell": {"a": 7.563, "c": 3.988}, "sites": [["La", "2a", 0.25, 0.25, 0.25], ["Ru", "8g", 0.1063, 0.6427, 0.1424], ["B", "8g", 0.0375, 0.9157, 0.142]], "relaxed_in": "r²SCAN", "starting_structure": "a measured one from the Crystallography Open Database"}, "values": {"mean_charges_e": {"La": 1.63, "Ru": -0.15, "B": -0.26}, "mean_basin_volumes_Å3": {"La": 19.6, "Ru": 15.1, "B": 8.5}}, "ground_state": {"method": "r²SCAN", "program": "our DFT code", "energy_above_hull_meV_per_atom": 10, "magnetic_order": "none"}, "notes_on_the_results": {"notes": ["The remaining notes are on the crystal's structure and ground state.", "Learned potentials relaxed some other structures of this formula and put them higher, and DFT didn't calculate them, so one may still be lower."]}, "run_times": {"this_property": ["Our DFT code, r²SCAN single point with Bader charges (18 atoms, 400 k-points): 16 s on 16 vCPUs (AMD EPYC)."]}}